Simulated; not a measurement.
{"material": "amorphous In₀.₅Y₀.₅O₁.₂₉N₀.₁₄ on GaN", "family": "amorphous insulators on GaN and silicon carbide", "design": {"channel": "GaN", "host": "In", "guest": "Y", "share": 0.5, "nitrogen": 0.1}, "what": "one periodic stack of amorphous In₀.₅Y₀.₅O₁.₂₉N₀.₁₄ and GaN(0001), with two interfaces", "formula": "Ga120In24Y24H18N128O69", "method": "Quenched from the melt with the learned potential PET-MAD, and partly relaxed in r²SCAN with the channel's inner planes held. The barriers use this stack's line-up, HSE06 edges for the channel, and dielectric-dependent PBE0 edges for the vibrating glass. The channel is two mirrored halves, whose backs are capped with hydrogen and face each other across a gap.", "check_against_measurements": {"summary": "Barriers for holes were compared with 18 photoemission values from three groups, mostly of simple oxides on GaN. A change of insulator within one group's values was 0.63 eV off, against 1.03 eV for predicting no change, but among the metal oxides alone it was hardly better than predicting no change. Barriers for electrons failed the same check (1.6 eV off, no better than no change), and oxynitrides, the interface's own dipole and the other properties are unchecked.", "properties": {"barrier for holes": {"bar": "missed, with an error in a change of 0.63 eV, where 0.5 was allowed and predicting no change gives 1.03", "least_change_taken_as_resolved": "0.65 eV"}}, "failed": {"barrier for electrons": "an error in a change of 1.63 eV, against a bar of 0.50 and 1.60 for predicting no change"}}, "known_limit": "Against 12 measured cases on GaN and SiC, ten of this method's conduction edges were within about 0.8 eV, as often high as low. MgO's was about 3 eV too low, and that of an oxide of Al and Ti 1.5 eV too high. So a change in the barrier for electrons between insulators was no better than predicting none.", "caveats": ["By our own rule, a cell is partly crystallised if its cations' strongest Bragg peak is over half a perfect crystal's. Glassy ones have 0.15 to 0.4 of it, and some lie between.", "The hybrid's gaps of these glasses can miss those of real films by about 2 eV either way. Silica's is 9.9 eV against a measured 8.9 (Afanas'ev and Stesmans, 2000), and MgO's barriers on GaN are 2.3 eV for holes and 0.1 for electrons, against a measured 1.2 and 2.8 (Supardan and colleagues, 2019)."], "quench_ps": 13.8, "partly_crystallised": false, "strongest_bragg_peak_of_the_cations": 0.377, "barriers_ev": {"electrons": -0.602, "holes": 0.865}, "r2scan_gap_at_one_k_point_ev": 0.704, "largest_force_left_ev_angstrom": 0.119, "structure_from_learned_potential": {"lattice_angstrom": [[9.567, 5.524, 0.0], [-9.567, 5.524, 0.0], [0.0, 0.0, 47.977]], "sites_fractional": [["Ga", 0.0061, 0.4986, 0.5844], ["Ga", 0.1743, 0.8329, 0.5843], ["Ga", 0.0052, 0.0009, 0.5814], ["Ga", 0.1715, 0.3313, 0.5845], ["Ga", 0.3417, 0.6669, 0.5847], ["Ga", 0.3364, 0.1639, 0.584], ["Ga", 0.5066, 0.5013, 0.587], ["Ga", 0.6757, 0.835, 0.5861], ["Ga", 0.5056, 0.9975, 0.5852], ["Ga", 0.6721, 0.3326, 0.5884], ["Ga", 0.8486, 0.6751, 0.5899], ["Ga", 0.8368, 0.1658, 0.5838], ["N", 0.1728, 0.665, 0.5716], ["N", 0.3401, 0.0, 0.5712], ["N", 0.1742, 0.1689, 0.5703], ["N", 0.3399, 0.499, 0.5719], ["N", 0.5072, 0.8327, 0.5715], ["N", 0.5054, 0.3332, 0.573], ["N", 0.6754, 0.6668, 0.5737], ["N", 0.8367, 1.0, 0.5704], ["N", 0.6697, 0.1676, 0.5719], ["N", 0.8382, 0.5011, 0.5735], ["N", 0.0072, 0.8332, 0.571], ["N", 0.0056, 0.3329, 0.5712], ["Ga", 0.1675, 0.6663, 0.5308], ["Ga", 0.3343, 0.0, 0.5307], ["Ga", 0.1681, 0.1675, 0.5301], ["Ga", 0.3348, 0.4999, 0.5311], ["Ga", 0.5013, 0.8335, 0.531], ["Ga", 0.5015, 0.3339, 0.5317], ["Ga", 0.6684, 0.6667, 0.5323], ["Ga", 0.8327, 0.9996, 0.5303], ["Ga", 0.6666, 0.1674, 0.5313], ["Ga", 0.8332, 0.5004, 0.5322], ["Ga", 0.9998, 0.8316, 0.5308], ["Ga", 0.0008, 0.3334, 0.5306], ["N", 0.0, 0.5, 0.5173], ["N", 0.1667, 0.8333, 0.5173], ["N", 0.0, 0.0, 0.5173], ["N", 0.1667, 0.3333, 0.5173], ["N", 0.3333, 0.6667, 0.5173], ["N", 0.3333, 0.1667, 0.5173], ["N", 0.5, 0.5, 0.5173], ["N", 0.6667, 0.8333, 0.5173], ["N", 0.5, 0.0, 0.5173], ["N", 0.6667, 0.3333, 0.5173], ["N", 0.8333, 0.6667, 0.5173], ["N", 0.8333, 0.1667, 0.5173], ["Ga", 0.0, 0.5, 0.4765], ["Ga", 0.1667, 0.8333, 0.4765], ["Ga", 0.0, 0.0, 0.4765], ["Ga", 0.1667, 0.3333, 0.4765], ["Ga", 0.3333, 0.6667, 0.4765], ["Ga", 0.3333, 0.1667, 0.4765], ["Ga", 0.5, 0.5, 0.4765], ["Ga", 0.6667, 0.8333, 0.4765], ["Ga", 0.5, 0.0, 0.4765], ["Ga", 0.6667, 0.3333, 0.4765], ["Ga", 0.8333, 0.6667, 0.4765], ["Ga", 0.8333, 0.1667, 0.4765], ["N", 0.1667, 0.6667, 0.4632], ["N", 0.3333, 1.0, 0.4632], ["N", 0.1667, 0.1667, 0.4632], ["N", 0.3333, 0.5, 0.4632], ["N", 0.5, 0.8333, 0.4632], ["N", 0.5, 0.3333, 0.4632], ["N", 0.6667, 0.6667, 0.4632], ["N", 0.8333, 1.0, 0.4632], ["N", 0.6667, 0.1667, 0.4632], ["N", 0.8333, 0.5, 0.4632], ["N", 0.0, 0.8333, 0.4632], ["N", 1.0, 0.3333, 0.4632], ["Ga", 0.1667, 0.6667, 0.4224], ["Ga", 0.3333, 1.0, 0.4224], ["Ga", 0.1667, 0.1667, 0.4224], ["Ga", 0.3333, 0.5, 0.4224], ["Ga", 0.5, 0.8333, 0.4224], ["Ga", 0.5, 0.3333, 0.4224], ["Ga", 0.6667, 0.6667, 0.4224], ["Ga", 0.8333, 1.0, 0.4224], ["Ga", 0.6667, 0.1667, 0.4224], ["Ga", 0.8333, 0.5, 0.4224], ["Ga", 0.0, 0.8333, 0.4224], ["Ga", 1.0, 0.3333, 0.4224], ["N", 0.0, 0.5, 0.4091], ["N", 0.1667, 0.8333, 0.4091], ["N", 0.0, 0.0, 0.4091], ["N", 0.1667, 0.3333, 0.4091], ["N", 0.3333, 0.6667, 0.4091], ["N", 0.3333, 0.1667, 0.4091], ["N", 0.5, 0.5, 0.4091], ["N", 0.6667, 0.8333, 0.4091], ["N", 0.5, 0.0, 0.4091], ["N", 0.6667, 0.3333, 0.4091], ["N", 0.8333, 0.6667, 0.4091], ["N", 0.8333, 0.1667, 0.4091], ["Ga", 0.0, 0.5, 0.3683], ["Ga", 0.1667, 0.8333, 0.3683], ["Ga", 0.0, 0.0, 0.3683], ["Ga", 0.1667, 0.3333, 0.3683], ["Ga", 0.3333, 0.6667, 0.3683], ["Ga", 0.3333, 0.1667, 0.3683], ["Ga", 0.5, 0.5, 0.3683], ["Ga", 0.6667, 0.8333, 0.3683], ["Ga", 0.5, 0.0, 0.3683], ["Ga", 0.6667, 0.3333, 0.3683], ["Ga", 0.8333, 0.6667, 0.3683], ["Ga", 0.8333, 0.1667, 0.3683], ["N", 0.1667, 0.6667, 0.3549], ["N", 0.3333, 1.0, 0.3549], ["N", 0.1667, 0.1667, 0.3549], ["N", 0.3333, 0.5, 0.3549], ["N", 0.5, 0.8333, 0.3549], ["N", 0.5, 0.3333, 0.3549], ["N", 0.6667, 0.6667, 0.3549], ["N", 0.8333, 1.0, 0.3549], ["N", 0.6667, 0.1667, 0.3549], ["N", 0.8333, 0.5, 0.3549], ["N", 0.0, 0.8333, 0.3549], ["N", 1.0, 0.3333, 0.3549], ["H", 0.3333, 1.0, 0.3337], ["H", 0.1667, 0.1667, 0.3337], ["H", 0.3333, 0.5, 0.3337], ["H", 0.5, 0.8333, 0.3337], ["H", 0.6667, 0.6667, 0.3337], ["H", 0.6667, 0.1667, 0.3337], ["H", 0.8333, 0.5, 0.3337], ["H", 0.0, 0.8333, 0.3337], ["H", 1.0, 0.3333, 0.3337], ["Ga", 0.9994, 0.4998, 1.0], ["Ga", 0.1659, 0.8334, 0.0079], ["Ga", 0.0015, 0.9986, 0.9988], ["Ga", 0.1621, 0.3358, 0.0021], ["Ga", 0.3478, 0.6764, 0.9969], ["Ga", 0.3329, 0.1777, 0.9997], ["Ga", 0.499, 0.5028, 0.9979], ["Ga", 0.6686, 0.8323, 0.9998], ["Ga", 0.4838, 0.004, 0.9974], ["Ga", 0.6665, 0.3345, 0.9989], ["Ga", 0.83, 0.6605, 0.0019], ["Ga", 0.8234, 0.1622, 0.9998], ["N", 0.1733, 0.6684, 0.0125], ["N", 0.3261, 0.007, 0.0149], ["N", 0.1633, 0.1675, 0.0137], ["N", 0.3328, 0.5048, 0.0127], ["N", 0.5045, 0.8436, 0.0123], ["N", 0.5013, 0.3383, 0.0128], ["N", 0.6643, 0.6651, 0.0137], ["N", 0.8355, 0.0, 0.0129], ["N", 0.658, 0.1639, 0.0126], ["N", 0.8334, 0.4967, 0.0143], ["N", 0.9973, 0.8318, 0.0142], ["N", 0.9914, 0.3304, 0.0137], ["Ga", 0.1681, 0.6646, 0.0544], ["Ga", 0.3352, 0.003, 0.0552], ["Ga", 0.1664, 0.1662, 0.0541], ["Ga", 0.3344, 0.5014, 0.0535], ["Ga", 0.5007, 0.8351, 0.0531], ["Ga", 0.5009, 0.3347, 0.0535], ["Ga", 0.6653, 0.6661, 0.0541], ["Ga", 0.8336, 0.0001, 0.0537], ["Ga", 0.6654, 0.1663, 0.0533], ["Ga", 0.8329, 0.4986, 0.0543], ["Ga", 0.9981, 0.8336, 0.0552], ["Ga", 0.9982, 0.3323, 0.0542], ["N", 0.0, 0.5, 0.0675], ["N", 0.1667, 0.8333, 0.0675], ["N", 0.0, 0.0, 0.0675], ["N", 0.1667, 0.3333, 0.0675], ["N", 0.3333, 0.6667, 0.0675], ["N", 0.3333, 0.1667, 0.0675], ["N", 0.5, 0.5, 0.0675], ["N", 0.6667, 0.8333, 0.0675], ["N", 0.5, 0.0, 0.0675], ["N", 0.6667, 0.3333, 0.0675], ["N", 0.8333, 0.6667, 0.0675], ["N", 0.8333, 0.1667, 0.0675], ["Ga", 0.0, 0.5, 0.1083], ["Ga", 0.1667, 0.8333, 0.1083], ["Ga", 0.0, 0.0, 0.1083], ["Ga", 0.1667, 0.3333, 0.1083], ["Ga", 0.3333, 0.6667, 0.1083], ["Ga", 0.3333, 0.1667, 0.1083], ["Ga", 0.5, 0.5, 0.1083], ["Ga", 0.6667, 0.8333, 0.1083], ["Ga", 0.5, 0.0, 0.1083], ["Ga", 0.6667, 0.3333, 0.1083], ["Ga", 0.8333, 0.6667, 0.1083], ["Ga", 0.8333, 0.1667, 0.1083], ["N", 0.1667, 0.6667, 0.1216], ["N", 0.3333, 1.0, 0.1216], ["N", 0.1667, 0.1667, 0.1216], ["N", 0.3333, 0.5, 0.1216], ["N", 0.5, 0.8333, 0.1216], ["N", 0.5, 0.3333, 0.1216], ["N", 0.6667, 0.6667, 0.1216], ["N", 0.8333, 1.0, 0.1216], ["N", 0.6667, 0.1667, 0.1216], ["N", 0.8333, 0.5, 0.1216], ["N", 0.0, 0.8333, 0.1216], ["N", 1.0, 0.3333, 0.1216], ["Ga", 0.1667, 0.6667, 0.1624], ["Ga", 0.3333, 1.0, 0.1624], ["Ga", 0.1667, 0.1667, 0.1624], ["Ga", 0.3333, 0.5, 0.1624], ["Ga", 0.5, 0.8333, 0.1624], ["Ga", 0.5, 0.3333, 0.1624], ["Ga", 0.6667, 0.6667, 0.1624], ["Ga", 0.8333, 1.0, 0.1624], ["Ga", 0.6667, 0.1667, 0.1624], ["Ga", 0.8333, 0.5, 0.1624], ["Ga", 0.0, 0.8333, 0.1624], ["Ga", 1.0, 0.3333, 0.1624], ["N", 0.0, 0.5, 0.1757], ["N", 0.1667, 0.8333, 0.1757], ["N", 0.0, 0.0, 0.1757], ["N", 0.1667, 0.3333, 0.1757], ["N", 0.3333, 0.6667, 0.1757], ["N", 0.3333, 0.1667, 0.1757], ["N", 0.5, 0.5, 0.1757], ["N", 0.6667, 0.8333, 0.1757], ["N", 0.5, 0.0, 0.1757], ["N", 0.6667, 0.3333, 0.1757], ["N", 0.8333, 0.6667, 0.1757], ["N", 0.8333, 0.1667, 0.1757], ["Ga", 0.0, 0.5, 0.2165], ["Ga", 0.1667, 0.8333, 0.2165], ["Ga", 0.0, 0.0, 0.2165], ["Ga", 0.1667, 0.3333, 0.2165], ["Ga", 0.3333, 0.6667, 0.2165], ["Ga", 0.3333, 0.1667, 0.2165], ["Ga", 0.5, 0.5, 0.2165], ["Ga", 0.6667, 0.8333, 0.2165], ["Ga", 0.5, 0.0, 0.2165], ["Ga", 0.6667, 0.3333, 0.2165], ["Ga", 0.8333, 0.6667, 0.2165], ["Ga", 0.8333, 0.1667, 0.2165], ["N", 0.1667, 0.6667, 0.2299], ["N", 0.3333, 1.0, 0.2299], ["N", 0.1667, 0.1667, 0.2299], ["N", 0.3333, 0.5, 0.2299], ["N", 0.5, 0.8333, 0.2299], ["N", 0.5, 0.3333, 0.2299], ["N", 0.6667, 0.6667, 0.2299], ["N", 0.8333, 1.0, 0.2299], ["N", 0.6667, 0.1667, 0.2299], ["N", 0.8333, 0.5, 0.2299], ["N", 0.0, 0.8333, 0.2299], ["N", 1.0, 0.3333, 0.2299], ["H", 0.3333, 1.0, 0.2511], ["H", 0.1667, 0.1667, 0.2511], ["H", 0.3333, 0.5, 0.2511], ["H", 0.5, 0.8333, 0.2511], ["H", 0.6667, 0.6667, 0.2511], ["H", 0.6667, 0.1667, 0.2511], ["H", 0.8333, 0.5, 0.2511], ["H", 0.0, 0.8333, 0.2511], ["H", 1.0, 0.3333, 0.2511], ["O", 0.0161, 0.9437, 0.8666], ["N", 0.877, 0.6986, 0.6295], ["O", 0.2914, 0.5144, 0.7915], ["O", 0.8157, 0.155, 0.7417], ["O", 0.682, 0.8338, 0.7514], ["In", 0.2097, 0.106, 0.7576], ["O", 0.0108, 0.0291, 0.7372], ["O", 0.0159, 0.0818, 0.7985], ["O", 0.6569, 0.5477, 0.6891], ["Y", 0.1835, 0.1472, 0.8791], ["Y", 0.9742, 0.2129, 0.8256], ["Y", 0.8728, 0.0257, 0.648], ["O", 0.5251, 0.4211, 0.8333], ["O", 0.8986, 0.8023, 0.7926], ["In", 0.306, 0.5516, 0.711], ["O", 0.1651, 0.8132, 0.8511], ["Y", 0.718, 0.6189, 0.8148], ["In", 0.291, 0.8727, 0.7701], ["In", 0.7814, 0.3098, 0.7634], ["Y", 0.5119, 0.2203, 0.9296], ["O", 0.9425, 0.5055, 0.7442], ["Y", 0.9963, 0.7445, 0.8831], ["O", 0.5676, 0.0718, 0.9048], ["N", 0.4298, 0.0061, 0.9593], ["O", 0.4801, 0.5574, 0.7334], ["O", 0.0955, 0.24, 0.9094], ["N", 0.1156, 0.6861, 0.7921], ["In", 0.9442, 0.6717, 0.767], ["O", 0.1079, 0.7938, 0.9254], ["Y", 0.0675, 0.2252, 0.7084], ["O", 0.133, 0.4104, 0.7329], ["N", 0.4398, 0.8586, 0.7959], ["O", 0.8803, 0.7214, 0.7268], ["O", 0.3594, 0.6654, 0.6232], ["O", 0.2465, 0.397, 0.6786], ["In", 0.2021, 0.5053, 0.6456], ["O", 0.9555, 0.3541, 0.7951], ["Y", 0.4661, 0.2147, 0.8149], ["O", 0.6916, 0.8553, 0.6245], ["O", 0.1446, 0.8546, 0.677], ["Y", 0.5203, 0.8286, 0.6487], ["O", 0.7942, 0.4992, 0.7929], ["In", 0.0458, 0.9051, 0.7077], ["O", 0.2693, 0.2485, 0.7278], ["Y", 0.1878, 0.6476, 0.9358], ["In", 0.2972, 0.3545, 0.9378], ["In", 0.6098, 0.0235, 0.8154], ["O", 0.1889, 0.8364, 0.6226], ["Y", 0.5942, 0.9607, 0.9412], ["O", 0.3234, 0.1468, 0.6241], ["O", 0.6269, 0.1896, 0.7916], ["O", 0.3081, 0.7143, 0.7412], ["Y", 0.1004, 0.9438, 0.8223], ["O", 0.7992, 0.1322, 0.9607], ["O", 0.6514, 0.8567, 0.9092], ["O", 0.7298, 0.9183, 0.6843], ["Y", 0.3107, 0.8284, 0.7012], ["Y", 0.8426, 0.4994, 0.9347], ["N", 0.6702, 0.3267, 0.629], ["O", 0.385, 0.7149, 0.9588], ["O", 0.1838, 0.5509, 0.8438], ["O", 0.301, 0.0763, 0.9065], ["In", 0.9807, 0.1517, 0.9447], ["O", 0.5526, 0.1417, 0.847], ["O", 0.8361, 0.649, 0.9646], ["Y", 0.3763, 0.9893, 0.8727], ["In", 0.6271, 0.8424, 0.8654], ["Y", 0.6583, 0.7306, 0.7101], ["In", 0.7111, 0.0776, 0.705], ["Y", 0.3704, 0.5057, 0.8325], ["O", 0.4616, 0.7284, 0.6915], ["O", 0.0146, 0.5177, 0.9622], ["O", 0.1395, 0.3304, 0.9643], ["O", 0.0246, 0.4922, 0.6243], ["O", 0.8777, 0.4951, 0.672], ["O", 0.6738, 0.8186, 0.9613], ["Y", 0.4838, 0.3664, 0.7148], ["In", 0.6993, 0.5251, 0.6457], ["O", 0.1807, 0.3324, 0.6234], ["O", 0.4486, 0.3785, 0.9078], ["O", 0.508, 0.4915, 0.6265], ["O", 0.5622, 0.6791, 0.8117], ["N", 0.2795, 0.0448, 0.7903], ["Y", 0.495, 0.1401, 0.6493], ["In", 0.8199, 0.5132, 0.7107], ["O", 0.9117, 0.3381, 0.8563], ["O", 0.2199, 0.9254, 0.7326], ["O", 0.1907, 0.6376, 0.6755], ["O", 0.17, 0.3012, 0.851], ["In", 0.1256, 0.513, 0.7681], ["O", 0.2849, 0.5341, 0.9139], ["Y", 0.4749, 0.6946, 0.7716], ["O", 0.0549, 0.0497, 0.6771], ["In", 0.8393, 0.8061, 0.9413], ["O", 0.8355, 0.5995, 0.8507], ["O", 0.6746, 0.3383, 0.9607], ["O", 0.8881, 0.2128, 0.6791], ["In", 0.8661, 0.9593, 0.7696], ["O", 0.6986, 0.3525, 0.9], ["O", 0.5395, 0.6265, 0.8724], ["In", 0.2185, 0.9824, 0.946], ["Y", 0.5104, 0.6392, 0.9233], ["Y", 0.11, 0.4293, 0.8824], ["O", 0.2944, 0.1063, 0.8464], ["O", 0.7864, 0.6552, 0.9092], ["In", 0.0387, 0.6686, 0.6483], ["O", 0.0216, 0.5483, 0.9024], ["O", 0.6553, 0.3411, 0.7317], ["O", 0.0155, 0.0209, 0.619], ["O", 0.5038, 0.9854, 0.6237], ["In", 0.7209, 0.1957, 0.8744], ["In", 0.1359, 0.9724, 0.6422], ["In", 0.8484, 0.3244, 0.6461], ["O", 0.3272, 0.1983, 0.9608], ["In", 0.2858, 0.7477, 0.8268], ["O", 0.4802, 0.505, 0.96], ["In", 0.3374, 0.3249, 0.6465], ["Y", 0.9564, 0.5117, 0.8253], ["N", 0.758, 0.0427, 0.8465], ["Y", 0.6271, 0.4835, 0.8776], ["O", 0.4334, 0.8337, 0.8604], ["O", 0.8444, 0.1683, 0.6219], ["O", 0.5178, 0.0127, 0.6851], ["O", 0.4267, 0.2565, 0.6759], ["N", 0.0162, 0.987, 0.9582]]}, "structure_after_r2scan": {"lattice_angstrom": [[9.567, 5.524, 0.0], [-9.567, 5.524, 0.0], [0.0, 0.0, 47.977]], "sites_fractional": [["Ga", 0.0035, 0.4976, 0.5843], ["Ga", 0.1716, 0.8322, 0.5843], ["Ga", 0.0027, 0.9996, 0.5815], ["Ga", 0.1694, 0.331, 0.5839], ["Ga", 0.3389, 0.6659, 0.5844], ["Ga", 0.3337, 0.1628, 0.5838], ["Ga", 0.5036, 0.4999, 0.5865], ["Ga", 0.6726, 0.8337, 0.5857], ["Ga", 0.5038, 0.9971, 0.5849], ["Ga", 0.6694, 0.3309, 0.5879], ["Ga", 0.8445, 0.6727, 0.5893], ["Ga", 0.8355, 0.1653, 0.5835], ["N", 0.1705, 0.6645, 0.5716], ["N", 0.3378, 0.999, 0.5712], ["N", 0.1716, 0.1676, 0.5703], ["N", 0.338, 0.4988, 0.5715], ["N", 0.5047, 0.8319, 0.5714], ["N", 0.5028, 0.3319, 0.5728], ["N", 0.6725, 0.6657, 0.5733], ["N", 0.8347, 0.999, 0.5704], ["N", 0.6682, 0.1665, 0.5717], ["N", 0.836, 0.4995, 0.5731], ["N", 0.0049, 0.8323, 0.571], ["N", 0.0039, 0.3326, 0.5709], ["Ga", 0.1672, 0.6663, 0.5308], ["Ga", 0.334, 0.9999, 0.5307], ["Ga", 0.1678, 0.1673, 0.5301], ["Ga", 0.3346, 0.5, 0.5309], ["Ga", 0.5011, 0.8334, 0.5309], ["Ga", 0.5011, 0.3337, 0.5316], ["Ga", 0.668, 0.6666, 0.532], ["Ga", 0.8325, 0.9996, 0.5303], ["Ga", 0.6665, 0.1673, 0.5311], ["Ga", 0.833, 0.5002, 0.532], ["Ga", 0.9997, 0.8317, 0.5308], ["Ga", 0.0006, 0.3335, 0.5305], ["N", 0.0, 0.5, 0.5173], ["N", 0.1667, 0.8333, 0.5173], ["N", 0.0, 0.0, 0.5173], ["N", 0.1667, 0.3333, 0.5173], ["N", 0.3333, 0.6667, 0.5173], ["N", 0.3333, 0.1667, 0.5173], ["N", 0.5, 0.5, 0.5173], ["N", 0.6667, 0.8333, 0.5173], ["N", 0.5, 0.0, 0.5173], ["N", 0.6667, 0.3333, 0.5173], ["N", 0.8333, 0.6667, 0.5173], ["N", 0.8333, 0.1667, 0.5173], ["Ga", 0.0, 0.5, 0.4765], ["Ga", 0.1667, 0.8333, 0.4765], ["Ga", 0.0, 0.0, 0.4765], ["Ga", 0.1667, 0.3333, 0.4765], ["Ga", 0.3333, 0.6667, 0.4765], ["Ga", 0.3333, 0.1667, 0.4765], ["Ga", 0.5, 0.5, 0.4765], ["Ga", 0.6667, 0.8333, 0.4765], ["Ga", 0.5, 0.0, 0.4765], ["Ga", 0.6667, 0.3333, 0.4765], ["Ga", 0.8333, 0.6667, 0.4765], ["Ga", 0.8333, 0.1667, 0.4765], ["N", 0.1667, 0.6667, 0.4632], ["N", 0.3333, 1.0, 0.4632], ["N", 0.1667, 0.1667, 0.4632], ["N", 0.3333, 0.5, 0.4632], ["N", 0.5, 0.8333, 0.4632], ["N", 0.5, 0.3333, 0.4632], ["N", 0.6667, 0.6667, 0.4632], ["N", 0.8333, 1.0, 0.4632], ["N", 0.6667, 0.1667, 0.4632], ["N", 0.8333, 0.5, 0.4632], ["N", 0.0, 0.8333, 0.4632], ["N", 1.0, 0.3333, 0.4632], ["Ga", 0.1667, 0.6667, 0.4224], ["Ga", 0.3333, 1.0, 0.4224], ["Ga", 0.1667, 0.1667, 0.4224], ["Ga", 0.3333, 0.5, 0.4224], ["Ga", 0.5, 0.8333, 0.4224], ["Ga", 0.5, 0.3333, 0.4224], ["Ga", 0.6667, 0.6667, 0.4224], ["Ga", 0.8333, 1.0, 0.4224], ["Ga", 0.6667, 0.1667, 0.4224], ["Ga", 0.8333, 0.5, 0.4224], ["Ga", 0.0, 0.8333, 0.4224], ["Ga", 1.0, 0.3333, 0.4224], ["N", 0.0, 0.5, 0.4091], ["N", 0.1667, 0.8333, 0.4091], ["N", 0.0, 0.0, 0.4091], ["N", 0.1667, 0.3333, 0.4091], ["N", 0.3333, 0.6667, 0.4091], ["N", 0.3333, 0.1667, 0.4091], ["N", 0.5, 0.5, 0.4091], ["N", 0.6667, 0.8333, 0.4091], ["N", 0.5, 0.0, 0.4091], ["N", 0.6667, 0.3333, 0.4091], ["N", 0.8333, 0.6667, 0.4091], ["N", 0.8333, 0.1667, 0.4091], ["Ga", 0.0, 0.5, 0.3683], ["Ga", 0.1667, 0.8333, 0.3683], ["Ga", 0.0, 0.0, 0.3683], ["Ga", 0.1667, 0.3333, 0.3683], ["Ga", 0.3333, 0.6667, 0.3683], ["Ga", 0.3333, 0.1667, 0.3683], ["Ga", 0.5, 0.5, 0.3683], ["Ga", 0.6667, 0.8333, 0.3683], ["Ga", 0.5, 0.0, 0.3683], ["Ga", 0.6667, 0.3333, 0.3683], ["Ga", 0.8333, 0.6667, 0.3683], ["Ga", 0.8333, 0.1667, 0.3683], ["N", 0.1667, 0.6667, 0.3549], ["N", 0.3333, 1.0, 0.3549], ["N", 0.1667, 0.1667, 0.3549], ["N", 0.3333, 0.5, 0.3549], ["N", 0.5, 0.8333, 0.3549], ["N", 0.5, 0.3333, 0.3549], ["N", 0.6667, 0.6667, 0.3549], ["N", 0.8333, 1.0, 0.3549], ["N", 0.6667, 0.1667, 0.3549], ["N", 0.8333, 0.5, 0.3549], ["N", 0.0, 0.8333, 0.3549], ["N", 1.0, 0.3333, 0.3549], ["H", 0.3333, 1.0, 0.3337], ["H", 0.1667, 0.1667, 0.3337], ["H", 0.3333, 0.5, 0.3337], ["H", 0.5, 0.8333, 0.3337], ["H", 0.6667, 0.6667, 0.3337], ["H", 0.6667, 0.1667, 0.3337], ["H", 0.8333, 0.5, 0.3337], ["H", 0.0, 0.8333, 0.3337], ["H", 1.0, 0.3333, 0.3337], ["Ga", 0.9984, 0.5016, 0.9993], ["Ga", 0.1657, 0.8349, 0.0068], ["Ga", 0.9996, 0.9972, 0.9983], ["Ga", 0.1597, 0.3358, 0.002], ["Ga", 0.3451, 0.6762, 0.9963], ["Ga", 0.3305, 0.1775, 0.9998], ["Ga", 0.4959, 0.5027, 0.9981], ["Ga", 0.6664, 0.832, 0.0], ["Ga", 0.48, 0.0043, 0.9973], ["Ga", 0.6639, 0.3345, 0.9991], ["Ga", 0.829, 0.6611, 0.0012], ["Ga", 0.8209, 0.1622, 0.9996], ["N", 0.1722, 0.6694, 0.0123], ["N", 0.3244, 0.0081, 0.0151], ["N", 0.1605, 0.1671, 0.0135], ["N", 0.33, 0.505, 0.0127], ["N", 0.5019, 0.843, 0.0121], ["N", 0.4992, 0.3384, 0.0129], ["N", 0.6631, 0.6648, 0.0135], ["N", 0.8344, 0.0005, 0.0126], ["N", 0.6559, 0.1636, 0.0125], ["N", 0.8319, 0.4973, 0.014], ["N", 0.9963, 0.8317, 0.0138], ["N", 0.9891, 0.3311, 0.0133], ["Ga", 0.1681, 0.6649, 0.0541], ["Ga", 0.3347, 0.0029, 0.0553], ["Ga", 0.166, 0.1661, 0.0539], ["Ga", 0.3339, 0.5015, 0.0535], ["Ga", 0.5002, 0.835, 0.053], ["Ga", 0.5004, 0.3347, 0.0536], ["Ga", 0.6653, 0.6659, 0.0539], ["Ga", 0.8336, 0.0002, 0.0535], ["Ga", 0.6651, 0.1662, 0.0534], ["Ga", 0.8329, 0.4989, 0.0541], ["Ga", 0.9981, 0.8336, 0.0549], ["Ga", 0.9978, 0.3326, 0.054], ["N", 0.0, 0.5, 0.0675], ["N", 0.1667, 0.8333, 0.0675], ["N", 0.0, 0.0, 0.0675], ["N", 0.1667, 0.3333, 0.0675], ["N", 0.3333, 0.6667, 0.0675], ["N", 0.3333, 0.1667, 0.0675], ["N", 0.5, 0.5, 0.0675], ["N", 0.6667, 0.8333, 0.0675], ["N", 0.5, 0.0, 0.0675], ["N", 0.6667, 0.3333, 0.0675], ["N", 0.8333, 0.6667, 0.0675], ["N", 0.8333, 0.1667, 0.0675], ["Ga", 0.0, 0.5, 0.1083], ["Ga", 0.1667, 0.8333, 0.1083], ["Ga", 0.0, 0.0, 0.1083], ["Ga", 0.1667, 0.3333, 0.1083], ["Ga", 0.3333, 0.6667, 0.1083], ["Ga", 0.3333, 0.1667, 0.1083], ["Ga", 0.5, 0.5, 0.1083], ["Ga", 0.6667, 0.8333, 0.1083], ["Ga", 0.5, 0.0, 0.1083], ["Ga", 0.6667, 0.3333, 0.1083], ["Ga", 0.8333, 0.6667, 0.1083], ["Ga", 0.8333, 0.1667, 0.1083], ["N", 0.1667, 0.6667, 0.1216], ["N", 0.3333, 1.0, 0.1216], ["N", 0.1667, 0.1667, 0.1216], ["N", 0.3333, 0.5, 0.1216], ["N", 0.5, 0.8333, 0.1216], ["N", 0.5, 0.3333, 0.1216], ["N", 0.6667, 0.6667, 0.1216], ["N", 0.8333, 1.0, 0.1216], ["N", 0.6667, 0.1667, 0.1216], ["N", 0.8333, 0.5, 0.1216], ["N", 0.0, 0.8333, 0.1216], ["N", 1.0, 0.3333, 0.1216], ["Ga", 0.1667, 0.6667, 0.1624], ["Ga", 0.3333, 1.0, 0.1624], ["Ga", 0.1667, 0.1667, 0.1624], ["Ga", 0.3333, 0.5, 0.1624], ["Ga", 0.5, 0.8333, 0.1624], ["Ga", 0.5, 0.3333, 0.1624], ["Ga", 0.6667, 0.6667, 0.1624], ["Ga", 0.8333, 1.0, 0.1624], ["Ga", 0.6667, 0.1667, 0.1624], ["Ga", 0.8333, 0.5, 0.1624], ["Ga", 0.0, 0.8333, 0.1624], ["Ga", 1.0, 0.3333, 0.1624], ["N", 0.0, 0.5, 0.1757], ["N", 0.1667, 0.8333, 0.1757], ["N", 0.0, 0.0, 0.1757], ["N", 0.1667, 0.3333, 0.1757], ["N", 0.3333, 0.6667, 0.1757], ["N", 0.3333, 0.1667, 0.1757], ["N", 0.5, 0.5, 0.1757], ["N", 0.6667, 0.8333, 0.1757], ["N", 0.5, 0.0, 0.1757], ["N", 0.6667, 0.3333, 0.1757], ["N", 0.8333, 0.6667, 0.1757], ["N", 0.8333, 0.1667, 0.1757], ["Ga", 0.0, 0.5, 0.2165], ["Ga", 0.1667, 0.8333, 0.2165], ["Ga", 0.0, 0.0, 0.2165], ["Ga", 0.1667, 0.3333, 0.2165], ["Ga", 0.3333, 0.6667, 0.2165], ["Ga", 0.3333, 0.1667, 0.2165], ["Ga", 0.5, 0.5, 0.2165], ["Ga", 0.6667, 0.8333, 0.2165], ["Ga", 0.5, 0.0, 0.2165], ["Ga", 0.6667, 0.3333, 0.2165], ["Ga", 0.8333, 0.6667, 0.2165], ["Ga", 0.8333, 0.1667, 0.2165], ["N", 0.1667, 0.6667, 0.2299], ["N", 0.3333, 1.0, 0.2299], ["N", 0.1667, 0.1667, 0.2299], ["N", 0.3333, 0.5, 0.2299], ["N", 0.5, 0.8333, 0.2299], ["N", 0.5, 0.3333, 0.2299], ["N", 0.6667, 0.6667, 0.2299], ["N", 0.8333, 1.0, 0.2299], ["N", 0.6667, 0.1667, 0.2299], ["N", 0.8333, 0.5, 0.2299], ["N", 0.0, 0.8333, 0.2299], ["N", 1.0, 0.3333, 0.2299], ["H", 0.3333, 1.0, 0.2511], ["H", 0.1667, 0.1667, 0.2511], ["H", 0.3333, 0.5, 0.2511], ["H", 0.5, 0.8333, 0.2511], ["H", 0.6667, 0.6667, 0.2511], ["H", 0.6667, 0.1667, 0.2511], ["H", 0.8333, 0.5, 0.2511], ["H", 0.0, 0.8333, 0.2511], ["H", 1.0, 0.3333, 0.2511], ["O", 0.9942, 0.9321, 0.8668], ["N", 0.8671, 0.6888, 0.6287], ["O", 0.2735, 0.5012, 0.7909], ["O", 0.7921, 0.1407, 0.7429], ["O", 0.6631, 0.8238, 0.7505], ["In", 0.1919, 0.0957, 0.7572], ["O", 0.993, 0.0212, 0.7367], ["O", 0.9923, 0.0719, 0.7987], ["O", 0.643, 0.5397, 0.6885], ["Y", 0.1576, 0.1358, 0.8787], ["Y", 0.9541, 0.205, 0.8256], ["Y", 0.8632, 0.0212, 0.6477], ["O", 0.5071, 0.4136, 0.8335], ["O", 0.8796, 0.7937, 0.7917], ["In", 0.2901, 0.5454, 0.7106], ["O", 0.1427, 0.8019, 0.8492], ["Y", 0.7002, 0.6127, 0.8146], ["In", 0.2704, 0.8628, 0.7705], ["In", 0.7577, 0.2983, 0.7638], ["Y", 0.5048, 0.2205, 0.9298], ["O", 0.9211, 0.4926, 0.7442], ["Y", 0.9817, 0.7349, 0.8822], ["O", 0.5502, 0.0633, 0.9055], ["N", 0.4189, 0.0012, 0.9594], ["O", 0.4637, 0.5488, 0.7328], ["O", 0.0818, 0.237, 0.9093], ["N", 0.0973, 0.6738, 0.7912], ["In", 0.9261, 0.6615, 0.7668], ["O", 0.1522, 0.8183, 0.9161], ["Y", 0.0558, 0.219, 0.7079], ["O", 0.1166, 0.4029, 0.7323], ["N", 0.4199, 0.8479, 0.7957], ["O", 0.8643, 0.712, 0.7263], ["O", 0.3523, 0.6647, 0.6229], ["O", 0.2332, 0.3898, 0.6782], ["In", 0.1952, 0.5039, 0.6453], ["O", 0.9334, 0.3434, 0.7949], ["Y", 0.4417, 0.2035, 0.8164], ["O", 0.6835, 0.8536, 0.624], ["O", 0.1313, 0.8477, 0.6772], ["Y", 0.5125, 0.8268, 0.6487], ["O", 0.7728, 0.4899, 0.7926], ["In", 0.0294, 0.8959, 0.7078], ["O", 0.2539, 0.2383, 0.7272], ["Y", 0.185, 0.6495, 0.9339], ["In", 0.29, 0.3489, 0.938], ["In", 0.5847, 0.0131, 0.8161], ["O", 0.1794, 0.834, 0.6227], ["Y", 0.5846, 0.9558, 0.9417], ["O", 0.3176, 0.1447, 0.6237], ["O", 0.6033, 0.1806, 0.7925], ["O", 0.2947, 0.7092, 0.7406], ["Y", 0.0773, 0.9343, 0.8219], ["O", 0.7924, 0.1303, 0.9605], ["O", 0.6449, 0.8506, 0.9097], ["O", 0.716, 0.9103, 0.6835], ["Y", 0.2985, 0.8238, 0.7011], ["Y", 0.8331, 0.4953, 0.9347], ["N", 0.6631, 0.3217, 0.6284], ["O", 0.3795, 0.7136, 0.9578], ["O", 0.1658, 0.541, 0.8434], ["O", 0.2952, 0.0975, 0.9068], ["In", 0.9741, 0.1481, 0.9452], ["O", 0.5247, 0.1255, 0.8482], ["O", 0.8391, 0.6549, 0.9637], ["Y", 0.3459, 0.9729, 0.8755], ["In", 0.6099, 0.8392, 0.8661], ["Y", 0.6426, 0.7219, 0.7095], ["In", 0.6971, 0.0674, 0.7052], ["Y", 0.3526, 0.4983, 0.8323], ["O", 0.448, 0.7196, 0.6906], ["O", 0.0131, 0.5275, 0.9616], ["O", 0.1328, 0.3272, 0.9642], ["O", 0.0176, 0.4895, 0.6241], ["O", 0.867, 0.4892, 0.672], ["O", 0.6673, 0.8182, 0.9616], ["Y", 0.468, 0.3585, 0.7146], ["In", 0.6899, 0.5186, 0.6455], ["O", 0.1779, 0.334, 0.6225], ["O", 0.4515, 0.3941, 0.9095], ["O", 0.5013, 0.4883, 0.6258], ["O", 0.5427, 0.669, 0.8109], ["N", 0.2576, 0.0348, 0.7905], ["Y", 0.4881, 0.1374, 0.6491], ["In", 0.8034, 0.5032, 0.7105], ["O", 0.8922, 0.3313, 0.8562], ["O", 0.2039, 0.918, 0.7326], ["O", 0.1784, 0.6322, 0.6754], ["O", 0.1501, 0.2921, 0.8509], ["In", 0.1054, 0.5004, 0.768], ["O", 0.2732, 0.5308, 0.9125], ["Y", 0.4561, 0.6856, 0.7709], ["O", 0.0426, 0.0432, 0.6771], ["In", 0.8251, 0.8042, 0.9404], ["O", 0.8196, 0.5922, 0.8499], ["O", 0.6685, 0.3362, 0.961], ["O", 0.8729, 0.2038, 0.6792], ["In", 0.8459, 0.9537, 0.7689], ["O", 0.6858, 0.3478, 0.8996], ["O", 0.5314, 0.6247, 0.8714], ["In", 0.2129, 0.9828, 0.945], ["Y", 0.4973, 0.6321, 0.9231], ["Y", 0.0914, 0.4215, 0.8823], ["O", 0.2698, 0.0922, 0.847], ["O", 0.7824, 0.6527, 0.9089], ["In", 0.0284, 0.6646, 0.6484], ["O", 0.0067, 0.5442, 0.9025], ["O", 0.6373, 0.3294, 0.7309], ["O", 0.0079, 0.0153, 0.6191], ["O", 0.4996, 0.9853, 0.6233], ["In", 0.6993, 0.1856, 0.874], ["In", 0.1313, 0.9727, 0.6429], ["In", 0.8407, 0.3207, 0.6462], ["O", 0.3223, 0.1976, 0.9612], ["In", 0.2684, 0.7395, 0.827], ["O", 0.4716, 0.5046, 0.9605], ["In", 0.3302, 0.3232, 0.6461], ["Y", 0.9377, 0.5041, 0.8248], ["N", 0.7376, 0.0353, 0.846], ["Y", 0.6161, 0.4809, 0.8772], ["O", 0.4129, 0.8255, 0.8615], ["O", 0.8431, 0.1686, 0.6215], ["O", 0.5044, 0.0041, 0.6845], ["O", 0.4155, 0.2513, 0.6754], ["N", 0.0107, 0.9811, 0.9571]]}, "definitions": "The barrier for holes is the channel's valence edge less the insulator's, and that for electrons is the insulator's conduction edge less the channel's. By our own rule, the glass's valence edge passes over one filled level for every 20 anions, which in oxides usually puts it 0.2 to 0.7 eV under the highest, and with nitrogen can put it further. Its conduction edge passes over up to as many empty levels that are spread over fewer than ten atoms.", "run_times": ["r²SCAN and HSE06 on the channel's crystal (4 atoms): 11 s on 16 vCPUs (Intel Xeon).", "melt, quench and vibrations of the glass with PET-MAD, 6 runs (107 atoms): 1,765 to 1,894 s each on 4 vCPUs (AMD EPYC).", "r²SCAN relaxation of the glass in the DFT code, 6 runs (107 atoms): 150 to 512 s each on 16 vCPUs (AMD EPYC, Intel Xeon).", "levels of the glass in the DFT code, once with HSE06 and twice with dielectric-dependent PBE0, 6 runs (107 atoms): 291 to 744 s each on 16 vCPUs (AMD EPYC, Intel Xeon).", "melt and quench of the insulator on the channel with PET-MAD, 10 runs (293 atoms): 664 to 1,502 s each on 16 vCPUs (AMD EPYC, Intel Xeon).", "r²SCAN relaxation of the stack in the DFT code, 10 runs (383 atoms): 499 to 1,535 s each on 16 vCPUs (Intel Xeon)."]}